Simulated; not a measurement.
{"material": "amorphous SiO₂/largely crystalline HfO₂ with an oxide layer of 75% Dy and 25% Lu", "family": "dipole layers between amorphous silica and largely crystalline hafnia", "design": {"dopant": "Dy", "codopant": "Lu", "share": 25}, "added_cations_1e14_per_cm2": {"Dy": 5.44, "Lu": 1.81}, "method": "Learned potentials made this structure. NEP89 quenched the two films, and PET-MAD relaxed them, and then, with every mass set to 25 u, melted the middle of the stack at 5000 K, held it at 3200 K for 4.5 ps, cooled it to 1400 K in 9 ps and then to 100 K, and relaxed it. r²SCAN in our DFT code at 500 eV (PAW, Γ point, dipole correction) then relaxed it for up to 12 steps, towards 0.12 eV/Å. Atoms tagged 0 stayed where the potentials put them, and those tagged 2 moved as one body. The undoped stacks' and crystalline oxides' values were calculated beforehand in our DFT code, with the same PAW files. A threshold shift is the vacuum step of a blank, which is the same stack with a layer of HfO₂, less this stack's. The learned potential is poor for open 4f shells, so it melted Y in place of Dy, and only the DFT relaxation tells the two apart. There Dy is trivalent, with its 4f electrons held in the core, so their levels are left out of the gap.", "check_against_measurements": "This method missed its check: for six elements, differences between mean shifts were 0.32 V off, where 0.25 was allowed and predicting no change gives 0.44. That supports a large change's direction, and not its size. The other quantities are unchecked. Measured with Dy alone, in other stacks: about −0.25 V from a 1 nm cap, of which an unknown share reached the interface (Van Elshocht et al., Journal of Vacuum Science and Technology B 27, 209, 2009). No measured shift was compared for Lu.", "limits": "There is no silicon channel, gate metal or fixed charge, and the layer was put at the interface by hand. The potentials have no explicit long-range electrostatics. PET-MAD's energies favour large dipoles more than r²SCAN's do, so it probably exaggerates differences between layers. The slab's free faces can set its gap. The melt's height is fixed by an assumed volume for each oxide, which the added thickness mostly repeats.", "note": "This is one small glass. Its step scatters from glass to glass by 0.6 to 1.2 V, depending on the layer, so only the mean of many is a prediction. A state's shares are as our DFT code divides it among the atoms, and another division would give other shares.", "caution": "Some of these results are doubtful; see the notes after them.", "zero_of_the_shifts": "The blank only adds HfO₂ to HfO₂, which should shift nothing, yet its vacuum step lies 0.26 ± 0.05 V from that of the stack with no layer, for an unknown cause. So the zero of these shifts is unsure by about that much, and those from the blank were mostly more negative than the measured ones.", "threshold_shift_of_all_cells_V": {"mean": -0.38, "standard_error": 0.07, "cells": 128, "mean_from_the_stack_with_no_layer": -0.116}, "r2SCAN": {"vacuum_step_hafnia_less_silica_eV": -1.79, "slab_gap_eV": 4.134, "highest_filled_state_shares": {"Si": 0.0, "O": 0.87, "Hf": 0.0, "Lu": 0.08, "Dy": 0.04}, "lowest_empty_state_shares": {"Si": 0.01, "O": 0.5, "Hf": 0.42, "Lu": 0.0, "Dy": 0.06}, "threshold_shift_V": 0.096, "largest_force_left_eV_per_angstrom": 1.364, "dopants": {"Dy": {"effective_coordination_number": 4.78, "oxygen_bond_angstrom": 2.241, "share_of_its_oxygens_on_Si": 0.44, "share_of_its_oxygens_on_Hf": 0.63}, "Lu": {"effective_coordination_number": 3.98, "oxygen_bond_angstrom": 2.128, "share_of_its_oxygens_on_Si": 0.75, "share_of_its_oxygens_on_Hf": 0.0}}, "Si_O_Si_bridges": 38, "oxygens_on_one_Si": 20, "O_O_bonds": 0}, "structure_from_the_learned_potentials": {"cell_angstrom": [10.5, 10.5, 29.0], "elements": "Si O O O O O Si O O O O O Si Si O Si O O O Si O O O Si O Si Si Si O O Si Si O Si Si Si O O O Si Si O Si O O Si O O O O O Si O Si O O O O Si O Si O Si O O O O O O O O O O O O O O O Hf Hf O O O O O Hf Hf Hf Hf O O O O O O O Hf O Hf Hf O Hf O Hf Hf O O O O O Hf O O O O O O Hf O O O Hf O O Hf Hf O Hf O O Hf O Hf Hf O Hf O O O O O O Hf Hf Lu O O Dy Lu O O O O Dy O Dy Dy O O O Dy O O Dy", "tags": "11011111001111111000010010000111011000100000100000101010101000101110011111122212122121211121221121222221222111211212211212111112221221221112221111111111111111111111", "positions_angstrom": [[9.807, 4.975, 15.598], [8.51, 6.32, 11.892], [5.498, 1.942, 7.654], [6.094, 6.451, 10.755], [3.168, 3.205, 11.641], [3.762, 7.509, 10.034], [2.541, 6.664, 9.352], [9.908, 8.335, 12.825], [8.62, 5.064, 6.555], [3.021, 6.167, 7.861], [2.311, 8.463, 13.516], [3.441, 10.146, 15.736], [5.296, 7.858, 10.489], [6.458, 3.424, 12.129], [0.595, 3.887, 11.938], [6.851, 8.612, 15.124], [5.704, 2.14, 11.392], [2.45, 4.68, 5.652], [6.457, 4.384, 7.884], [3.416, 8.642, 6.116], [3.221, 0.674, 7.294], [8.167, 5.871, 9.179], [1.993, 8.897, 6.912], [6.089, 3.212, 6.832], [3.518, 5.436, 15.569], [8.752, 9.887, 7.177], [2.376, 6.126, 6.346], [6.188, 8.374, 7.667], [5.011, 3.895, 5.829], [3.795, 1.484, 9.75], [9.694, 9.943, 13.191], [4.04, 1.894, 11.287], [9.232, 0.253, 5.877], [7.551, 5.764, 10.679], [8.908, 7.117, 13.241], [0.744, 7.982, 7.438], [3.233, 3.182, 7.647], [9.786, 8.64, 7.349], [1.19, 7.544, 8.984], [7.53, 5.58, 7.671], [8.826, 3.444, 6.456], [0.48, 1.343, 7.495], [0.002, 1.269, 5.935], [3.533, 9.895, 5.085], [2.2, 5.437, 10.38], [3.462, 3.5, 6.048], [7.404, 2.807, 5.984], [4.726, 8.61, 7.049], [8.807, 0.345, 8.496], [3.287, 2.171, 5.141], [7.336, 1.928, 16.579], [3.953, 1.818, 8.196], [3.929, 0.725, 12.383], [2.821, 0.724, 5.688], [8.791, 5.116, 16.82], [9.991, 2.781, 5.528], [7.373, 4.17, 11.025], [9.069, 2.975, 7.998], [2.05, 4.466, 11.686], [6.768, 6.92, 7.248], [9.789, 1.638, 8.555], [0.836, 6.633, 6.508], [2.632, 1.803, 18.912], [7.237, 9.408, 7.003], [2.567, 5.188, 13.069], [10.188, 1.85, 10.071], [9.748, 6.157, 14.357], [3.229, 7.18, 5.435], [1.272, 0.677, 5.174], [5.487, 8.864, 11.708], [0.983, 8.076, 16.267], [6.091, 8.572, 9.248], [7.217, 3.694, 18.694], [6.423, 7.03, 18.095], [6.003, 1.842, 19.876], [10.05, 5.472, 23.866], [1.993, 5.478, 23.905], [7.561, 3.73, 22.097], [5.305, 3.898, 19.801], [0.845, 0.223, 23.485], [2.279, 2.899, 17.761], [10.088, 3.722, 21.908], [1.994, 8.972, 23.905], [3.712, 5.436, 20.208], [4.795, 5.484, 23.846], [10.181, 0.151, 19.827], [3.426, 8.977, 22.37], [7.885, 5.583, 18.638], [10.339, 7.284, 19.801], [0.705, 9.039, 18.967], [4.796, 1.983, 23.848], [8.865, 9.006, 20.282], [10.087, 7.224, 21.909], [4.836, 7.229, 21.888], [1.148, 6.105, 19.146], [7.81, 8.817, 16.424], [8.678, 5.48, 22.393], [3.743, 7.194, 17.894], [8.678, 1.98, 22.392], [0.846, 7.225, 23.487], [7.563, 7.232, 22.097], [6.086, 0.232, 23.48], [4.795, 8.981, 23.844], [7.569, 8.834, 18.551], [0.847, 3.724, 23.487], [2.307, 0.224, 22.087], [4.835, 3.727, 21.892], [1.264, 1.228, 19.468], [6.296, 5.619, 20.116], [9.005, 5.699, 20.214], [6.088, 3.731, 23.48], [6.264, 0.001, 18.121], [5.523, 7.822, 15.553], [7.235, 5.482, 23.91], [3.634, 8.955, 20.134], [2.31, 3.727, 22.09], [10.05, 8.98, 23.864], [9.983, 9.374, 16.568], [8.873, 1.708, 20.128], [1.997, 1.973, 23.904], [6.149, 8.819, 19.993], [6.088, 7.232, 23.477], [6.426, 4.998, 15.576], [7.616, 7.764, 13.953], [4.854, 7.115, 19.751], [3.85, 3.926, 14.219], [3.623, 0.599, 18.284], [3.427, 1.976, 22.373], [7.238, 1.983, 23.915], [7.559, 0.233, 22.098], [5.186, 6.161, 16.567], [7.235, 8.983, 23.91], [3.426, 5.479, 22.372], [4.996, 0.005, 19.819], [2.307, 7.227, 22.085], [8.677, 8.982, 22.391], [9.047, 7.437, 18.227], [7.533, 2.726, 13.155], [9.447, 9.94, 14.783], [4.834, 0.23, 21.891], [10.055, 1.974, 23.861], [10.086, 0.22, 21.906], [7.558, 1.721, 18.617], [7.231, 3.277, 15.182], [6.279, 0.05, 12.495], [5.381, 4.292, 12.908], [2.491, 2.496, 14.549], [2.506, 9.136, 17.564], [2.5, 10.432, 13.823], [0.788, 0.37, 16.619], [3.561, 2.302, 20.144], [8.927, 10.477, 18.14], [8.451, 0.12, 12.381], [9.758, 2.247, 12.036], [0.448, 0.486, 12.964], [5.194, 0.728, 16.196], [1.754, 6.818, 14.505], [6.335, 10.078, 14.569], [0.864, 4.865, 16.054], [4.724, 4.573, 17.967], [2.51, 5.161, 17.952], [5.27, 2.558, 14.982], [9.448, 3.476, 14.977], [0.958, 2.44, 15.981]]}, "structure_after_r2SCAN": {"cell_angstrom": [10.5, 10.5, 29.0], "elements": "Si O O O O O Si O O O O O Si Si O Si O O O Si O O O Si O Si Si Si O O Si Si O Si Si Si O O O Si Si O Si O O Si O O O O O Si O Si O O O O Si O Si O Si O O O O O O O O O O O O O O O Hf Hf O O O O O Hf Hf Hf Hf O O O O O O O Hf O Hf Hf O Hf O Hf Hf O O O O O Hf O O O O O O Hf O O O Hf O O Hf Hf O Hf O O Hf O Hf Hf O Hf O O O O O O Hf Hf Lu O O Dy Lu O O O O Dy O Dy Dy O O O Dy O O Dy", "tags": "11011111001111111000010010000111011000100000100000101010101000101110011111122212122121211121221121222221222111211212211212111112221221221112221111111111111111111111", "positions_angstrom": [[9.576, 5.203, 15.365], [8.478, 6.446, 11.764], [5.498, 1.942, 7.654], [6.068, 6.457, 10.644], [3.045, 3.254, 11.492], [3.734, 7.539, 10.012], [2.519, 6.689, 9.334], [9.812, 8.559, 12.59], [8.62, 5.064, 6.555], [3.021, 6.167, 7.861], [2.193, 8.616, 13.33], [3.328, 10.339, 15.559], [5.265, 7.869, 10.453], [6.389, 3.558, 12.016], [0.546, 4.066, 12.008], [6.77, 8.824, 14.893], [5.636, 2.263, 11.309], [2.45, 4.68, 5.652], [6.457, 4.384, 7.884], [3.416, 8.642, 6.116], [3.221, 0.674, 7.294], [8.216, 5.908, 9.127], [1.993, 8.897, 6.912], [6.089, 3.212, 6.832], [3.176, 5.88, 15.51], [8.752, 9.887, 7.177], [2.376, 6.126, 6.346], [6.188, 8.374, 7.667], [5.011, 3.895, 5.829], [3.78, 1.456, 9.733], [9.588, 10.157, 13.0], [3.971, 1.989, 11.237], [9.232, 0.253, 5.877], [7.542, 5.819, 10.587], [8.849, 7.335, 13.043], [0.744, 7.982, 7.438], [3.233, 3.182, 7.647], [9.786, 8.64, 7.349], [1.176, 7.569, 8.98], [7.53, 5.58, 7.671], [8.826, 3.444, 6.456], [0.48, 1.343, 7.495], [0.002, 1.269, 5.935], [3.533, 9.895, 5.085], [2.14, 5.478, 10.341], [3.462, 3.5, 6.048], [7.404, 2.807, 5.984], [4.726, 8.61, 7.049], [8.807, 0.345, 8.496], [3.287, 2.171, 5.141], [7.28, 2.217, 16.368], [3.953, 1.818, 8.196], [3.899, 0.808, 12.325], [2.821, 0.724, 5.688], [8.189, 5.316, 16.254], [9.991, 2.781, 5.528], [7.395, 4.224, 10.929], [9.069, 2.975, 7.998], [2.027, 4.554, 11.674], [6.768, 6.92, 7.248], [9.789, 1.638, 8.555], [0.836, 6.633, 6.508], [2.443, 2.114, 18.681], [7.237, 9.408, 7.003], [2.618, 5.338, 12.99], [10.192, 1.908, 10.063], [9.691, 6.388, 14.154], [3.229, 7.18, 5.435], [1.272, 0.677, 5.174], [5.465, 8.853, 11.686], [0.847, 8.347, 16.047], [6.076, 8.611, 9.242], [7.02, 3.998, 18.423], [6.205, 7.351, 17.864], [5.806, 2.163, 19.638], [9.842, 5.812, 23.614], [1.785, 5.818, 23.653], [7.353, 4.07, 21.845], [5.098, 4.209, 19.559], [0.637, 0.562, 23.233], [2.038, 3.236, 17.592], [9.879, 4.061, 21.656], [1.786, 9.311, 23.653], [3.53, 5.769, 19.972], [4.586, 5.824, 23.594], [9.98, 0.468, 19.578], [3.217, 9.316, 22.118], [7.635, 5.89, 18.413], [10.12, 7.588, 19.556], [0.432, 9.345, 18.646], [4.588, 2.323, 23.596], [8.661, 9.317, 20.026], [9.879, 7.564, 21.657], [4.628, 7.568, 21.636], [0.996, 6.46, 19.011], [7.649, 9.083, 16.232], [8.47, 5.819, 22.141], [3.55, 7.534, 17.708], [8.469, 2.32, 22.14], [0.637, 7.564, 23.235], [7.355, 7.571, 21.845], [5.878, 0.572, 23.228], [4.587, 9.321, 23.592], [7.383, 9.14, 18.317], [0.638, 4.063, 23.235], [2.099, 0.564, 21.835], [4.627, 4.067, 21.64], [1.106, 1.476, 19.252], [6.116, 5.935, 19.859], [8.796, 5.997, 19.954], [5.879, 4.07, 23.228], [6.091, 0.312, 17.891], [5.419, 8.06, 15.282], [7.027, 5.821, 23.658], [3.423, 9.294, 19.88], [2.101, 4.067, 21.838], [9.842, 9.32, 23.612], [9.859, 9.644, 16.378], [8.694, 2.04, 19.88], [1.788, 2.313, 23.652], [5.948, 9.15, 19.75], [5.879, 7.571, 23.225], [5.656, 5.08, 15.195], [7.548, 7.923, 13.783], [4.649, 7.451, 19.526], [4.002, 4.31, 14.24], [3.441, 0.938, 18.045], [3.218, 2.316, 22.121], [7.029, 2.323, 23.663], [7.351, 0.573, 21.846], [4.905, 6.532, 16.384], [7.026, 9.323, 23.658], [3.217, 5.819, 22.12], [4.795, 0.339, 19.57], [2.098, 7.566, 21.833], [8.469, 9.322, 22.139], [8.834, 7.653, 17.962], [7.465, 2.964, 13.092], [9.28, 10.065, 14.573], [4.626, 0.57, 21.639], [9.846, 2.313, 23.609], [9.877, 0.56, 21.654], [7.373, 2.021, 18.389], [7.12, 3.612, 15.061], [6.184, 0.157, 12.267], [5.28, 4.486, 12.647], [2.582, 2.902, 14.571], [2.331, 9.448, 17.36], [2.372, 10.556, 13.668], [0.658, 0.645, 16.34], [3.359, 2.652, 19.904], [8.742, 10.794, 17.904], [8.363, 0.335, 12.182], [9.643, 2.491, 11.961], [0.344, 0.715, 12.894], [5.117, 0.915, 15.895], [1.604, 6.981, 14.333], [6.275, 10.28, 14.33], [0.518, 5.16, 16.096], [4.503, 4.881, 17.755], [2.27, 5.479, 17.729], [5.287, 2.675, 14.7], [9.376, 3.696, 14.737], [0.89, 2.752, 15.734]]}, "notes_on_the_results": {"known_limit": "Where our DFT code holds a lanthanide's 4f shell in the core, it uses pslibrary's PAW files with an added f projector. That projector was set by agreement with VASP, so a repeat in VASP isn't wholly independent. "}, "run_times": ["melt and quench of 2 cells with the learned potential PET-MAD, 64 runs (164 atoms): 1,991 to 6,834 s each on 4 vCPUs (AMD EPYC, Intel Xeon).", "r²SCAN relaxation in our DFT code, 128 runs (164 atoms): 151 to 884 s each on 16 vCPUs (AMD EPYC, Intel Xeon).", "HSE06 single point in our DFT code, 4 runs (164 atoms): 485 to 964 s each on 16 vCPUs (AMD EPYC, Intel Xeon)."]}